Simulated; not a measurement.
{"formula": "Cs2SrV4O12", "space_group": "P4/mmm", "property": "electronic permittivity and Born charges", "method": {"name": "HSE06 perturbation theory, with the ions held, on the structure from r²SCAN", "program": "dft", "known_error": "In our tests of HSE06 on 19 crystals without moments, the electronic permittivity was typically 2% from the measured one, and at worst 35% too low."}, "notes": ["The indices and the reflectance, at normal incidence, hold well below the gap and above the vibrations, and the polarisability is by Clausius and Mossotti's relation. A single permittivity is a mean over directions, and the single index and the reflectance follow from the mean electronic permittivity. The principal indices are listed lowest first, and the birefringence is their spread.", "Tensors have x along a and y in the plane of a and b, and a Born tensor is that of the atom at its site's listed position, with a row for each direction of the field. An element's sites are numbered in the structure's order.", "The structure's stability wasn't tested in HSE06.", "The remaining notes are on the crystal's structure and ground state.", "In a chromate or an alkali metal's vanadate, the gap in r²SCAN can be too wide, as four were by 15 to 23% in our tests."], "structure": {"cell": {"a": 7.922, "c": 5.612}, "sites": [["Cs", "2e", 0, 0.5, 0.5], ["Sr", "1b", 0, 0, 0.5], ["V", "4j", 0.2773, 0.2773, 0], ["O", "4n", 0.2371, 0.5, 0], ["O", "8r", 0.1938, 0.1938, 0.2402]], "relaxed_in": "r²SCAN", "starting_structure": "a measured one from the Crystallography Open Database"}, "values": {"electronic_permittivity": 2.98, "refractive_index": 1.73, "principal_refractive_indices": [1.719, 1.729, 1.729], "birefringence": 0.011, "reflectance_below_the_gap": 0.071, "electronic_polarisability_Å3_per_formula_unit": 33.4, "electronic_permittivity_tensor": [[2.99, 0, 0], [0, 2.99, 0], [0, 0, 2.95]], "born_charges_e": [{"site": "Cs", "mean": 1.35, "tensor": [[1.46, 0, 0], [0, 1.01, 0], [0, 0, 1.6]]}, {"site": "Sr", "mean": 3.48, "tensor": [[3.46, 0, 0], [0, 3.46, 0], [0, 0, 3.52]]}, {"site": "V", "mean": 3.85, "tensor": [[4.06, -0.13, 0], [-0.13, 4.06, 0], [0, 0, 3.43]]}, {"site": "O1", "mean": -2.1, "tensor": [[-0.85, 0, 0], [0, -4.89, 0], [0, 0, -0.55]]}, {"site": "O2", "mean": -1.65, "tensor": [[-1.33, -0.27, 0.92], [-0.27, -1.33, 0.92], [0.79, 0.79, -2.28]]}]}, "ground_state": {"method": "r²SCAN", "program": "dft", "energy_above_hull_meV_per_atom": 0, "magnetic_order": "none"}, "run_times": {"this_property": ["HSE06 single point (19 atoms, 8 k-points): 11 s on 16 vCPUs (AMD EPYC).", "HSE06 DFPT permittivity and Born charges with their ground state (19 atoms, 8 k-points, further k-points of its own for the field's response): 38 s on 16 vCPUs (AMD EPYC).", "Together these used 13 vCPU-minutes."]}}